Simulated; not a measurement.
{"formula": "AgZnGaTe3", "space_group": "Cm", "property": "point defect", "of": {"defect": "Te vacancy", "site": ["Te", "2a", 0.4971, 0, 0.7254]}, "method": {"name": "DD-RSH-CAM supercell at one k-point, with the atoms held where r²SCAN+rVV10 left them after a search in PBEsol, and corrected for its size", "program": "VASP 6.6.1, with our DFT code for the band gap and the permittivities, and pydefect 0.10.1 for the correction", "known_error": "Seven anion vacancies' levels were 0.2 eV from measured ones on average."}, "notes": ["Those differ slightly, which adds to the error of any difference between the runs, and can by itself fail a check.", "Only the nearest neighbours are listed, so longer bonds may be left out.", "The remaining notes are on the crystal's structure and ground state.", "r²SCAN+rVV10 puts Cu's and Ag's filled d levels too high, so such a compound's gap is typically 0.6 to 1.1 eV too narrow, and can close.", "With spin–orbit coupling a gap in r²SCAN+rVV10 is usually too narrow, so it needn't be nearer the real one than the gap without."], "caution": "Some of these results are doubtful; see the notes after them.", "structure": {"cell": {"a": 14.475, "b": 4.325, "c": 6.264, "beta": 115.54}, "sites": [["Ag", "2a", 0, 0, 0], ["Zn", "2a", 0.3327, 0, 0.3272], ["Ga", "2a", 0.6645, 0, 0.6748], ["Te", "2a", 0.1719, 0, 0.4286], ["Te", "2a", 0.4971, 0, 0.7254], ["Te", "2a", 0.8269, 0, 0.0819]], "relaxed_in": "r²SCAN+rVV10", "starting_structure": "a calculated one, made by putting other elements into a structure from the Materials Project or the Crystallography Open Database and relaxing it with the learned potential PET-OMat"}, "values": {"host_band_gap_eV": 1.25, "stable_charges": [0, -1, -2], "transition_levels": [{"charges": "0/-1", "above_valence_band_eV": 1.0, "below_conduction_band_eV": 0.25}, {"charges": "-1/-2", "above_valence_band_eV": 1.02, "below_conduction_band_eV": 0.23}]}, "ground_state": {"method": "r²SCAN+rVV10", "program": "our DFT code", "energy_above_hull_meV_per_atom": 17, "magnetic_order": "none"}, "notes_on_the_results": {"notes": ["Charges from +2 to −2 were calculated, in a supercell of 48 atoms whose images lie 10.7 Å apart. There, at one mean-value k-point, away from Γ, VASP relaxed 17 defect structures with PBEsol, and then, with r²SCAN+rVV10, the best at each charge that the defect held. A relaxation stops, often at its first step in the second functional, once it is predicted to gain under 4 meV more in the first or 8 meV in the second, and that gain is counted. One that runs out of steps may have up to 50 meV left. The size correction (after Kumagai and Oba) uses a static permittivity of 10.5 to 11.2 by axis, from our DFT code's perturbation theory with r²SCAN. That functional gives this crystal a direct gap of only 0.53 eV, so the permittivity is a rough one, from a coarse k-mesh that avoids the points of high symmetry. Of three sites it is on the one that is lowest at a charge of +2, by 0.31 and 0.38 eV in PBEsol. Its other charges were started only there, and on another site its levels may differ.", "VASP then ran DD-RSH-CAM on five of the defect's structures and on the perfect cell, with the atoms held. Those are the states that were stable in r²SCAN or might become so, and the hybrid hasn't tested any other charge. The valence-band top is the perfect cell's highest level, moved by r²SCAN's step from its k-point to the true top, and the gap of 1.2 eV is DD-RSH-CAM's by our DFT code. These values leave out spin–orbit coupling, which narrows the ground state's gap by 0.11 eV. DD-RSH-CAM's share of exact exchange falls from 100% at short range to 11% at long range, which is the inverse of the crystal's electronic permittivity, and is half way between at 0.4 Å.", "As the Fermi level rises through the gap, the defect's charge goes from 0 to −1, then −2. (0/−1) lies 1.00 eV above the valence-band top and 0.25 eV below the conduction-band bottom. (−1/−2) lies 1.02 eV above the valence-band top and 0.23 eV below the conduction-band bottom. No positive state was found to be stable in the gap (though the crossing (+2/0) lies only 0.04 eV inside the valence band).", "Counting from the valence-band top, the study from r²SCAN+rVV10's energies, in HSE06's gap of 1.0 eV, has (0/−1) at 0.59 eV; (−1/−2) at 0.75 eV. That puts (0/−1) 0.39 eV and (−1/−2) 0.23 eV below HSE06's conduction-band bottom.", "At a charge of 0, one Ag atom nearby moves 1.0 Å towards the site, and then has 1 Ga at 2.70 Å, 1 Ag at 2.86 Å and 3 Te at 2.87 to 3.12 Å, while one other Ag atom moves 1.0 Å towards the site. At a charge of −1, with one unpaired electron and 61% of the atoms' spin on one Ga, one Zn, one Te and two Ag, one Ag atom nearby moves 1.6 Å towards the site, and then has 1 Ag at 2.70 Å, 1 Zn at 2.70 Å, 1 Ga at 2.70 Å and 1 Te at 2.77 Å, while one other Ag atom moves 1.6 Å towards the site. At a charge of −2, one Ag atom nearby moves 1.6 Å towards the site, and then has 1 Zn at 2.61 Å, 1 Ga at 2.69 Å, 1 Ag at 2.71 Å and 1 Te at 2.80 Å, while one other Ag atom moves 1.6 Å towards the site.", "That near the conduction-band bottom, and at so high a charge, (−1/−2) may not lie in the gap at all, given the error of the correction for the cell's size.", "The charge −1 is stable by only 0.01 eV, which is within this method's error, so it may not be stable at all."]}, "run_times": {"this_property": ["Our DFT code, r²SCAN DFPT permittivity and Born charges with their ground state (6 atoms, 192 k-points, further k-points of its own for the field's response): 87 s on 16 vCPUs (Intel Xeon).", "Our DFT code, RPA@r²SCAN dielectric matrix at one q-point with its ground state (6 atoms, 4 k-points, 738 empty bands, 150 eV screening cutoff): 9 s on 16 vCPUs (AMD EPYC).", "Our DFT code, DD-RSH-CAM single point (6 atoms, 100 k-points): 1.8 min on 16 vCPUs (AMD EPYC).", "Our DFT code, DD-RSH-CAM's screened stand-in single point with band energies (6 atoms, 100 k-points, bands at 3 k-points): 2.4 min on 16 vCPUs (AMD EPYC).", "Our DFT code, r²SCAN single point, 2 runs (6 atoms): 7 s (48 k-points) and 25 s (192 k-points) on 4 vCPUs (Intel Xeon).", "Our DFT code, r²SCAN single point with band energies, 3 runs (6 atoms, 135 k-points): from 12 s (bands at 4 k-points) to 43 s (bands at 204 k-points) on 4 vCPUs (Intel Xeon 6975P-C), summing to 71 s.", "Our DFT code, HSE06 single point with band energies (6 atoms, 100 k-points, bands at 3 k-points): 87 s on 16 vCPUs (AMD EPYC).", "Our DFT code, HSE06 single point (6 atoms, 100 k-points): 37 s on 16 vCPUs (AMD EPYC 9R45).", "Our DFT code, r²SCAN DFPT permittivity and Born charges with their ground state (6 atoms, 48 k-points): 2.8 min on 4 vCPUs (AMD EPYC 9R45).", "Our DFT code, r²SCAN DFPT Γ-point phonons with their ground state (6 atoms, 48 k-points): 9.1 min on 4 vCPUs (AMD EPYC 9R45).", "pydefect, finite-size charge corrections, 21 runs: 2 to 3 s each on 4 vCPUs, summing to 46 s.", "Its runs, timed or not, include those on the perfect crystal, and the semilocal search for the defect's structures."]}}